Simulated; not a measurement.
{"formula": "Sc8CO3N3", "space_group": "R-3m", "property": "surface energy and work function", "of": {"face": "(1 0 -1 1)", "termination": "half a plane of O2N, with 4 Sc at 1.34 Å beneath it as cut"}, "method": {"name": "r²SCAN on a slab", "program": "dft", "known_error": "In our r²SCAN tests, work functions were 0.2 eV too low on average and up to 0.7 (37 faces of 16 crystals), and five elements' mean surface energies within 21% of measurement; compounds' are untested."}, "notes": ["The surface stress is rough: in our test on one face of a metal, it went from 0.8 to 1.9 N/m with the mesh and the thickness.", "The cut leaves half of one plane on each side, and a face that ends in a whole plane can have very different values.", "The slab is bare and stoichiometric. A learned potential (PET-OMat) chose its cut and starting positions, from which r²SCAN relaxed it. A reconstruction may have been missed, and no other thickness was tried."], "values": {"surface_energy_J_per_m2": 2.19, "work_function_eV": 4.46, "tensile_surface_stress_averaged_over_directions_N_per_m": -1.3, "outer_atoms_move_out_from_slab_middle_A": {"N": -0.28, "O": -0.35}}, "structure": {"cell": {"a": 6.368, "c": 15.657}, "sites": [["Sc", "6c", 0, 0, 0.2446], ["Sc", "18h", 0.1614, 0.8386, 0.0828], ["C", "3a", 0, 0, 0], ["O", "9e", 0.5, 0, 0], ["N", "9d", 0.5, 0, 0.5]], "relaxed_in": "r²SCAN", "starting_structure": "a calculated one from the Alexandria database", "slab": {"atoms": 60, "thickness_A": 10.4, "surface_cell": {"a": 6.37, "b": 11.07, "gamma": 90.0}}}, "ground_state": {"method": "r²SCAN", "program": "dft", "energy_above_hull_meV_per_atom": 15, "magnetic_order": "none"}, "notes_on_the_results": {"notes": ["The cut breaks 28.4 Sc–Sc (3.19 to 3.28 Å), 17.0 Sc–O (2.27 to 2.30 Å) and 8.5 Sc–N (2.21 to 2.24 Å) bonds per nm², for the two new faces together.", "Another cut of this face gives 2.4 J/m², as the mean of its two sides.", "Another cut of this face gives 2.21 J/m², as the mean of its two sides."]}, "run_times": {"this_property": ["The learned potential PET-OMat, first guess at the structure, which DFT may not use (15 atoms): 5 s on 4 vCPUs (AMD EPYC).", "The learned potential PET-OMat, screening and relaxations of candidate slabs, 3 runs (at most 112 atoms): from 31 s (1 face) to 2.3 min (13 faces) on 16 vCPUs, summing to 3.9 min.", "r²SCAN relaxation in a fixed cell, 5 runs (cell with vacuum): from 14 s (30 atoms, 36 k-points, 6 steps) to 3.7 min (60 atoms, 24 k-points, 6 steps) on 16 vCPUs, summing to 9.5 min.", "r²SCAN single point, 9 runs: from 19 s (30 atoms, 81 k-points, cell with vacuum) to 2.1 min (60 atoms, 45 k-points, cell with vacuum) on 16 vCPUs, summing to 8.5 min.", "Together these used 5.8 vCPU-hours.", "These runs were for 5 cuts of its faces together."]}}